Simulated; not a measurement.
{"formula": "LaIn6Sn", "space_group": "Cmmm", "property": "Bader charges", "method": {"name": "r²SCAN, with Bader's analysis of the density", "program": "our DFT code", "known_error": "In our tests on over 100 crystals, our DFT code's and VASP's mean charges of an element differed by 0.01 e in the median, and by about 0.3 e at most, in perchlorates, where our DFT code's match a calculation with all the electrons."}, "notes": ["Sites are numbered by element in the order of the structure's list, and are given only where an element's atoms differ by 0.05 e or more.", "A Bader charge is not an oxidation state: in a salt it's usually smaller, and in an alloy it also counts how the atoms share the space.", "Our own script averages the atoms' charges, and gives any maximum of the density on a bond between two like atoms of a non-metal or metalloid to those atoms.", "Electrons between the atoms, as in an electride, count as an atom's unless the density has a maximum there.", "The values leave out spin–orbit coupling.", "The remaining notes are on the crystal's structure and ground state.", "r²SCAN puts grey tin, the reference for Sn, about 0.1 eV per atom too far below white tin, the metal (against the real difference in Mehl et al., arXiv:2010.07168). So a metal's formation energy can be about 0.1 eV too high for each Sn atom, as our fit to measured intermetallics also finds, with a wide scatter. That changes its energy above the hull only where elemental Sn is a competing phase."], "values": {"mean_charges_e": {"La": 1.26, "In": -0.15, "Sn": -0.39}, "charges_of_unlike_sites_e": {"In1": -0.16, "In2": -0.17, "In3": -0.11}, "mean_basin_volumes_Å3": {"La": 24.2, "In": 27.1, "Sn": 29.3}}, "structure": {"cell": {"a": 6.974, "b": 11.303, "c": 5.489}, "sites": [["La", "2a", 0, 0, 0], ["In", "4e", 0.25, 0.25, 0], ["In", "4h", 0.2909, 0, 0.5], ["In", "4j", 0, 0.2173, 0.5], ["Sn", "2b", 0.5, 0, 0]], "relaxed_in": "r²SCAN", "starting_structure": "a calculated one from the Alexandria database"}, "ground_state": {"method": "r²SCAN", "program": "our DFT code", "energy_above_hull_meV_per_atom": 76, "magnetic_order": "none"}, "run_times": {"this_property": ["Our DFT code, r²SCAN single point with Bader charges (8 atoms, 420 k-points): 19 s on 4 vCPUs (AMD EPYC)."]}}